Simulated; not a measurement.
{"subject": "A step of wet etching: the Si–Si bond of Si(OH)₂–Si on an edge of a ten-atom cage cut from silicon and capped with H, as on a (100) face, attacked in water by water, helped by H₃PO₄, with 3 further water molecules", "context": "The cluster is a free molecule that stands for one site of silicon, with no lattice to hold it. The etchant is met in hot phosphoric acid. Clusters and etchants are crossed systematically, so this needn't be a workable etch, and one step's rate isn't a film's etch rate.", "cluster_smiles": "O[Si:1]1(O)[SiH]2[SiH2][SiH]3[SiH2][SiH]([SiH2]2)[SiH2][SiH:2]1[SiH2]3", "etchant_smiles": "[OH2:3].OP(O)(O)=O", "numbered_atoms": "1 is the centre, 2 leaves it, and 3 or an atom like it attacks. Protons on N, O, S and halogens are free to move, so the names are of the starting forms.", "total_charge": 0, "method": {"search": "A learned potential (OrbMol-v2), with a correction for the solvent that we fitted to DFT, searched at random for the complexes, intermediates and saddles, with protons passing directly or by way of the other molecules. It kept only paths on which the named etchant breaks the named bond, though a water may bind the centre too, and which leave the cluster's other bonds whole. So an attack by another of the molecules, on another bond or on a capping group may be faster. Most of that search ran on a quicker network that we taught to copy the potential, which then refined the lowest. All structures are closed shells, so no path by way of radicals, or of the solid's own electrons and holes, was searched.", "structures_and_vibrations": "B3LYP-D4 in PySCF, in a C-PCM continuum of water with SMD's radii (but at least 2 Å for metals), then converged the lowest candidates, followed each saddle downhill to both its ends by relaxations in short steps, and gave the vibrations, by differences of its forces. Its basis is def2-SVP on H to F, and def2-TZVP on heavier atoms without the main groups' f functions, with diffuse functions on N, chalcogens and halogens. Every structure, vibration and energy here is from DFT or beyond. ", "energies": "Final energies are single points by PySCF, in the def2-TZVPD basis with density fitting, in SMD's continuum of water at 25 °C, with SMD18's radii for Br and I and at least 2 Å for each metal. Elements past Kr have def2's scalar-relativistic core potentials, and there is no other relativity, no spin–orbit coupling and no counterpoise correction. The second continuum is C-PCM, with 1.2 times the van der Waals radii (1.32 Å for H, and at least 2.4 Å for metals) and no surface tensions. The values in a vacuum are on the same structures. There most ions with two or more negative charges don't bind their last electrons, which only the basis holds in.", "charges_and_bond_orders": "Charges, Wiberg's bond orders (both in intrinsic atomic orbitals) and frontier levels are ωB97M-V's in SMD. Atoms are numbered by their lines in that point's own structure, and angles are in degrees.", "free_energies": "A free energy adds to each method's energy the zero-point and thermal terms of a rigid rotor and harmonic oscillator, with Grimme's free-rotor entropy for soft modes, at 1 mol/L. Each state is the lowest arrangement that was found for it, with no symmetry number or entropy of conformers, so values are for one bond. Changes of conformer and of hydrogen bonds, the moves of protons away from an intermediate's centre or within the reactants' and products' complexes, and a metal's uptake of water are all taken to be fast.", "barriers_and_rates": "The barrier is the largest rise in free energy along the path, from the separate reactants, their complex, or any intermediate that is reached before that rise's top. B3LYP-D4, with estimated thermal terms, judges which minima off the path are so reached. But where such a minimum seemed deep enough to raise the barrier, and its way in lay within about 30 kJ/mol of that top, ωB97M-V at 25 °C settles it for all methods. Every method's barrier is along the path that is lowest by ωB97M-V, which needn't be its own lowest. Rates are Eyring's, with no tunnelling or recrossing. The continuum is that of pure water at 25 °C at every temperature, which is a rough stand-in for a hot or concentrated bath, and its own entropy is counted in the energy. Bringing molecules together costs a gas's entropy here, so a barrier from the separate reactants probably grows too fast with temperature, by roughly 15 kJ/mol in 100 K, and these rates give no reliable activation energy."}, "known_errors": "These calculations missed their check against measurements, in every method. On 31 measured rates of molecules in water, ωB97M-V's barriers are 13 kJ/mol (17%) off on average, which is over a hundredfold in rate. It orders 49 of 53 clearly different pairs of molecules' rates rightly, but its differences are about as far off as the measured ones are large. Against 19 etch rates of Si, Ge and their compounds, each taken as one site's barrier, it's 27 kJ/mol (30%) off, and orders only 16 of 21 clear pairs rightly, so it doesn't predict selectivities. Its 22 activation energies are 30 kJ/mol (51%) too low on average. No molecule tested an oxidation, fluoride's attack on Si, or any bond of Si or Ge but Si–O, and nothing tested HfO₂, ZrO₂, a low-k film or any III–V compound but AlN. For Si–Si and Si–H bonds, ωB97M-V's barriers are 4 kJ/mol (5%) off on average against five etch rates of silicon, in baths with no oxidant. Water's own path also runs in such a bath, so a barrier above water's doesn't mean that this etchant slows the step. In our own tests, three new searches in place of the one, with an earlier and less thorough way of following them up, moved 102 barriers by 4 kJ/mol (6%) on average, 13 of them by over 10, and by at most 26. Converging and vibrating the structures again in a triple-zeta basis on every atom moved 21 smaller cases' barriers by 1.2 kJ/mol (1.4%) on average, and by at most 4. The forces leave out the grid's response. Adding it, on a finer grid, moved 34 structures' free energies by 0.3 kJ/mol on average (0.4% of a typical barrier), and by at most 3.", "separate_reactants": {"about": "The zero of every level is the cluster alone at 1 mol/L, and the etchant together with its waters at 1 mol/L, each in the continuum.", "cluster": {"centre": "Si2", "centre's_charge": 1.12, "centre's_neighbours": [{"atoms": "Si2–Si11", "group": "SiH(Si)(Si), which leaves", "length_ang": 2.355, "bond_order": 0.9, "charge": -0.06}, {"atoms": "Si2–O1", "group": "OH", "length_ang": 1.664, "bond_order": 0.76, "charge": -0.9, "hydrogen_bonds_accepted": 0, "angle_from_the_leaving_atom": 111}, {"atoms": "Si2–O3", "group": "OH", "length_ang": 1.664, "bond_order": 0.76, "charge": -0.9, "hydrogen_bonds_accepted": 0, "angle_from_the_leaving_atom": 110}, {"atoms": "Si2–Si4", "group": "SiH(Si)(Si)", "length_ang": 2.343, "bond_order": 0.94, "charge": -0.01, "angle_from_the_leaving_atom": 112}], "highest_filled_eV": -8.979, "lowest_empty_eV": 0.361}, "etchant_with_its_waters": {"molecules": "H₃PO₄ + 4 H₂O", "highest_filled_eV": -11.133}}, "mechanism": "associative: the centre takes a new group, and the bond breaks afterwards", "lowest_path_found": [{"point": "the reactants' complex", "molecules": "Si₁₀H₁₆O₂ + H₃PO₄ + 4 H₂O", "free_energy_at_25_C_kJ_per_mol": {"ωB97M-V": 19.2, "PBE0-D3(BJ)": 8.7, "r²SCAN-D4": 10.3, "LC-ωPBE-D3(BJ)": 14.7, "ωB97M-V in C-PCM": 13.5}, "energy_without_thermal_terms_by_ωB97M-V_kJ_per_mol": -44.3, "centre": "Si2", "centre's_charge": 1.09, "centre's_neighbours": [{"atoms": "Si2–Si11", "group": "SiH(Si)(Si), which leaves", "length_ang": 2.345, "bond_order": 0.94, "charge": -0.02}, {"atoms": "Si2–O1", "group": "OH", "length_ang": 1.667, "bond_order": 0.74, "charge": -0.86, "hydrogen_bonds_accepted": 1, "angle_from_the_leaving_atom": 108}, {"atoms": "Si2–O3", "group": "OH", "length_ang": 1.66, "bond_order": 0.76, "charge": -0.88, "hydrogen_bonds_accepted": 1, "angle_from_the_leaving_atom": 107}, {"atoms": "Si2–Si4", "group": "SiH(Si)(Si)", "length_ang": 2.353, "bond_order": 0.92, "charge": -0.04, "angle_from_the_leaving_atom": 112}]}, {"point": "saddle 1", "what": "Between the two ends of its descents, Si2–O20 forms.", "unstable_mode_per_cm": "96i", "that_mode_mostly_changes": ["Si2–O20"], "free_energy_at_25_C_kJ_per_mol": {"ωB97M-V": 68.5, "PBE0-D3(BJ)": 68.7, "r²SCAN-D4": 66.9, "LC-ωPBE-D3(BJ)": 71.6, "ωB97M-V in C-PCM": 71.0}, "energy_without_thermal_terms_by_ωB97M-V_kJ_per_mol": -2.1, "centre": "Si2", "centre's_charge": 1.15, "centre's_neighbours": [{"atoms": "Si2–Si11", "group": "SiH(Si)(Si), which leaves", "length_ang": 2.416, "bond_order": 0.84, "charge": -0.11}, {"atoms": "Si2–O1", "group": "OH", "length_ang": 1.708, "bond_order": 0.66, "charge": -0.82, "hydrogen_bonds_accepted": 2, "angle_from_the_leaving_atom": 98}, {"atoms": "Si2–O3", "group": "OH", "length_ang": 1.672, "bond_order": 0.75, "charge": -0.89, "hydrogen_bonds_accepted": 0, "angle_from_the_leaving_atom": 100}, {"atoms": "Si2–Si4", "group": "SiH(Si)(Si)", "length_ang": 2.358, "bond_order": 0.91, "charge": -0.01, "angle_from_the_leaving_atom": 103}, {"atoms": "Si2–O20", "group": "OH₂", "length_ang": 2.245, "bond_order": 0.21, "charge": -0.75, "hydrogen_bonds_accepted": 0, "angle_from_the_leaving_atom": 176}]}, {"point": "intermediate 1", "what": "an adduct", "molecules": "Si₁₀H₁₈O₃ + H₃PO₄ + 3 H₂O", "free_energy_at_25_C_kJ_per_mol": {"ωB97M-V": 65.6, "PBE0-D3(BJ)": 63.7, "r²SCAN-D4": 61.5, "LC-ωPBE-D3(BJ)": 68.1, "ωB97M-V in C-PCM": 68.1}, "energy_without_thermal_terms_by_ωB97M-V_kJ_per_mol": -5.8, "centre": "Si2", "centre's_charge": 1.19, "centre's_neighbours": [{"atoms": "Si2–Si11", "group": "SiH(Si)(Si), which leaves", "length_ang": 2.453, "bond_order": 0.79, "charge": -0.14}, {"atoms": "Si2–O1", "group": "OH", "length_ang": 1.719, "bond_order": 0.64, "charge": -0.82, "hydrogen_bonds_accepted": 2, "angle_from_the_leaving_atom": 94}, {"atoms": "Si2–O3", "group": "OH", "length_ang": 1.679, "bond_order": 0.73, "charge": -0.89, "hydrogen_bonds_accepted": 0, "angle_from_the_leaving_atom": 96}, {"atoms": "Si2–Si4", "group": "SiH(Si)(Si)", "length_ang": 2.367, "bond_order": 0.89, "charge": -0.04, "angle_from_the_leaving_atom": 100}, {"atoms": "Si2–O20", "group": "OH₂", "length_ang": 2.019, "bond_order": 0.31, "charge": -0.72, "hydrogen_bonds_accepted": 0, "angle_from_the_leaving_atom": 175}]}, {"point": "saddle 2", "what": "Between the two ends of its descents, Si2–Si11 breaks and H45 moves from O20 to O21.", "unstable_mode_per_cm": "347i", "that_mode_mostly_changes": ["O20–H45", "O21–H45"], "free_energy_at_25_C_kJ_per_mol": {"ωB97M-V": 86.2, "PBE0-D3(BJ)": 79.8, "r²SCAN-D4": 76.3, "LC-ωPBE-D3(BJ)": 99.0, "ωB97M-V in C-PCM": 92.5}, "energy_without_thermal_terms_by_ωB97M-V_kJ_per_mol": 24.7, "centre": "Si2", "centre's_charge": 1.45, "centre's_neighbours": [{"atoms": "Si2–Si11", "group": "SiH(Si)(Si), which leaves", "length_ang": 3.143, "bond_order": 0.27, "charge": -0.4}, {"atoms": "Si2–O1", "group": "OH", "length_ang": 1.684, "bond_order": 0.67, "charge": -0.84, "hydrogen_bonds_accepted": 1, "angle_from_the_leaving_atom": 81}, {"atoms": "Si2–O3", "group": "OH", "length_ang": 1.654, "bond_order": 0.76, "charge": -0.89, "hydrogen_bonds_accepted": 0, "angle_from_the_leaving_atom": 83}, {"atoms": "Si2–Si4", "group": "SiH(Si)(Si)", "length_ang": 2.334, "bond_order": 0.9, "charge": -0.04, "angle_from_the_leaving_atom": 85}, {"atoms": "Si2–O20", "group": "OH", "length_ang": 1.724, "bond_order": 0.59, "charge": -0.8, "hydrogen_bonds_accepted": 1, "angle_from_the_leaving_atom": 174}], "other_changing_bonds": [{"atoms": "O20–H45", "length_ang": 1.256, "bond_order": 0.37}, {"atoms": "O21–H45", "length_ang": 1.161, "bond_order": 0.46}]}, {"point": "intermediate 2", "what": "an intermediate with the bond broken and a new group on the centre", "molecules": "Si₁₀H₁₇O₃⁻ + H₃PO₄ + H₃O⁺ + 2 H₂O", "free_energy_at_25_C_kJ_per_mol": {"ωB97M-V": 73.3, "PBE0-D3(BJ)": 70.6, "r²SCAN-D4": 63.6, "LC-ωPBE-D3(BJ)": 92.6, "ωB97M-V in C-PCM": 72.6}, "energy_without_thermal_terms_by_ωB97M-V_kJ_per_mol": 11.0, "centre": "Si2", "centre's_charge": 1.54, "centre's_neighbours": [{"atoms": "Si2–Si11", "group": "SiH(Si)(Si), which leaves", "length_ang": 4.247, "bond_order": 0, "charge": -0.38}, {"atoms": "Si2–O1", "group": "OH", "length_ang": 1.653, "bond_order": 0.74, "charge": -0.87, "hydrogen_bonds_accepted": 1, "angle_from_the_leaving_atom": 136}, {"atoms": "Si2–O3", "group": "OH", "length_ang": 1.643, "bond_order": 0.75, "charge": -0.87, "hydrogen_bonds_accepted": 1, "angle_from_the_leaving_atom": 41}, {"atoms": "Si2–Si4", "group": "SiH(Si)(Si)", "length_ang": 2.334, "bond_order": 0.91, "charge": -0.07, "angle_from_the_leaving_atom": 77}, {"atoms": "Si2–O20", "group": "OH", "length_ang": 1.671, "bond_order": 0.69, "charge": -0.86, "hydrogen_bonds_accepted": 1, "angle_from_the_leaving_atom": 112}]}, {"point": "saddle 3", "what": "Between the two ends of its descents, H40 moves from O14 to Si11.", "unstable_mode_per_cm": "706i", "that_mode_mostly_changes": ["O14–H40", "Si11–H40"], "free_energy_at_25_C_kJ_per_mol": {"ωB97M-V": 76.3, "PBE0-D3(BJ)": 66.2, "r²SCAN-D4": 53.7, "LC-ωPBE-D3(BJ)": 87.3, "ωB97M-V in C-PCM": 82.9}, "energy_without_thermal_terms_by_ωB97M-V_kJ_per_mol": 18.2, "centre": "Si2", "centre's_charge": 1.57, "centre's_neighbours": [{"atoms": "Si2–Si11", "group": "SiH(Si)(Si), which leaves", "length_ang": 4.449, "bond_order": 0, "charge": -0.3}, {"atoms": "Si2–O1", "group": "OH", "length_ang": 1.659, "bond_order": 0.71, "charge": -0.87, "hydrogen_bonds_accepted": 1, "angle_from_the_leaving_atom": 89}, {"atoms": "Si2–O3", "group": "OH", "length_ang": 1.641, "bond_order": 0.78, "charge": -0.9, "hydrogen_bonds_accepted": 0, "angle_from_the_leaving_atom": 151}, {"atoms": "Si2–Si4", "group": "SiH(Si)(Si)", "length_ang": 2.338, "bond_order": 0.89, "charge": -0.07, "angle_from_the_leaving_atom": 84}, {"atoms": "Si2–O19", "group": "OH", "length_ang": 1.658, "bond_order": 0.71, "charge": -0.87, "hydrogen_bonds_accepted": 1, "angle_from_the_leaving_atom": 44}], "other_changing_bonds": [{"atoms": "Si11–H40", "length_ang": 1.929, "bond_order": 0.42}, {"atoms": "O14–H40", "length_ang": 1.163, "bond_order": 0.47}]}, {"point": "the products' complex", "molecules": "Si₁₀H₁₈O₃ + H₃PO₄ + 3 H₂O", "free_energy_at_25_C_kJ_per_mol": {"ωB97M-V": -67.3, "PBE0-D3(BJ)": -47.6, "r²SCAN-D4": -65.0, "LC-ωPBE-D3(BJ)": -52.6, "ωB97M-V in C-PCM": -65.5}, "energy_without_thermal_terms_by_ωB97M-V_kJ_per_mol": -134.2, "centre": "Si2", "centre's_charge": 1.55, "centre's_neighbours": [{"atoms": "Si2–Si11", "group": "SiH₂(Si)(Si), which leaves", "length_ang": 4.72, "bond_order": 0, "charge": 0.22}, {"atoms": "Si2–O1", "group": "OH", "length_ang": 1.646, "bond_order": 0.76, "charge": -0.9, "hydrogen_bonds_accepted": 0}, {"atoms": "Si2–O3", "group": "OH", "length_ang": 1.648, "bond_order": 0.73, "charge": -0.89, "hydrogen_bonds_accepted": 1}, {"atoms": "Si2–Si4", "group": "SiH(Si)(Si)", "length_ang": 2.337, "bond_order": 0.89, "charge": -0.07}, {"atoms": "Si2–O19", "group": "OH", "length_ang": 1.66, "bond_order": 0.73, "charge": -0.87, "hydrogen_bonds_accepted": 1}]}], "barrier": {"at_25_C_kJ_per_mol": {"ωB97M-V": 86.2, "PBE0-D3(BJ)": 79.8, "r²SCAN-D4": 76.3, "LC-ωPBE-D3(BJ)": 99.0, "ωB97M-V in C-PCM": 92.5}, "range_over_the_methods_kJ_per_mol": 22.7, "that_range_as_percent_of_ωB97M-V's_barrier": 26, "by_ωB97M-V_it_runs": "from the separate reactants to saddle 2", "its_parts_by_ωB97M-V_kJ_per_mol": {"energy_in_a_vacuum": 21.3, "the_continuum": 3.3, "zero_point_energy": -0.3, "thermal_enthalpy": -3.2, "minus_T_times_entropy": 65.0}, "the_same_rise_by_the_structures'_B3LYP-D4_kJ_per_mol": 96.5}, "rates": [{"celsius": 25, "barrier_by_ωB97M-V_kJ_per_mol": 86.2, "log10_of_the_rate_per_second_with_1_mol_per_L_of_etchant": {"ωB97M-V": -2.3, "PBE0-D3(BJ)": -1.2, "r²SCAN-D4": -0.6, "LC-ωPBE-D3(BJ)": -4.6, "ωB97M-V in C-PCM": -3.4}, "log10_of_the_dilute_rate_constant_from_the_separate_reactants_by_ωB97M-V_L_per_mol_s": -2.3}, {"celsius": 80, "barrier_by_ωB97M-V_kJ_per_mol": 98.9, "log10_of_the_rate_per_second_with_1_mol_per_L_of_etchant": {"ωB97M-V": -1.8, "PBE0-D3(BJ)": -0.8, "r²SCAN-D4": -0.3, "LC-ωPBE-D3(BJ)": -3.7, "ωB97M-V in C-PCM": -2.7}}, {"celsius": 160, "barrier_by_ωB97M-V_kJ_per_mol": 117.7, "log10_of_the_rate_per_second_with_1_mol_per_L_of_etchant": {"ωB97M-V": -1.2, "PBE0-D3(BJ)": -0.5, "r²SCAN-D4": 0.0, "LC-ωPBE-D3(BJ)": -2.8, "ωB97M-V in C-PCM": -2.0}}], "another_path": {"mechanism": "associative: the centre takes a new group, and the bond breaks afterwards", "points": ["the reactants' complex", {"point": "saddle 4", "what": "Between the two ends of its descents, Si2–O19 forms and H40 moves from O19 to O14.", "unstable_mode_per_cm": "694i", "that_mode_mostly_changes": ["O19–H40", "O14–H40"], "free_energy_at_25_C_kJ_per_mol": {"ωB97M-V": 99.8, "PBE0-D3(BJ)": 89.3, "r²SCAN-D4": 83.2, "LC-ωPBE-D3(BJ)": 97.7, "ωB97M-V in C-PCM": 116.7}, "energy_without_thermal_terms_by_ωB97M-V_kJ_per_mol": 33.2, "centre": "Si2", "centre's_charge": 1.19, "centre's_neighbours": [{"atoms": "Si2–Si11", "group": "SiH(Si)(Si), which leaves", "length_ang": 2.37, "bond_order": 0.88, "charge": -0.04}, {"atoms": "Si2–O1", "group": "OH", "length_ang": 1.714, "bond_order": 0.66, "charge": -0.83, "hydrogen_bonds_accepted": 1, "angle_from_the_leaving_atom": 120}, {"atoms": "Si2–O3", "group": "OH", "length_ang": 1.706, "bond_order": 0.67, "charge": -0.84, "hydrogen_bonds_accepted": 1, "angle_from_the_leaving_atom": 121}, {"atoms": "Si2–Si4", "group": "SiH(Si)(Si)", "length_ang": 2.462, "bond_order": 0.77, "charge": -0.13, "angle_from_the_leaving_atom": 99}, {"atoms": "Si2–O19", "group": "OH", "length_ang": 1.933, "bond_order": 0.39, "charge": -0.76, "hydrogen_bonds_accepted": 2, "angle_from_the_leaving_atom": 88}], "other_changing_bonds": [{"atoms": "O14–H40", "length_ang": 1.195, "bond_order": 0.43}, {"atoms": "O19–H40", "length_ang": 1.221, "bond_order": 0.41}]}, {"point": "intermediate 3", "what": "an adduct", "molecules": "Si₁₀H₁₇O₃⁻ + H₃PO₄ + H₃O⁺ + 2 H₂O", "free_energy_at_25_C_kJ_per_mol": {"ωB97M-V": 92.1, "PBE0-D3(BJ)": 82.7, "r²SCAN-D4": 79.0, "LC-ωPBE-D3(BJ)": 94.4, "ωB97M-V in C-PCM": 102.1}, "energy_without_thermal_terms_by_ωB97M-V_kJ_per_mol": 18.2, "centre": "Si2", "centre's_charge": 1.22, "centre's_neighbours": [{"atoms": "Si2–Si11", "group": "SiH(Si)(Si), which leaves", "length_ang": 2.523, "bond_order": 0.72, "charge": -0.18}, {"atoms": "Si2–O1", "group": "OH", "length_ang": 1.853, "bond_order": 0.44, "charge": -0.81, "hydrogen_bonds_accepted": 2, "angle_from_the_leaving_atom": 173}, {"atoms": "Si2–O3", "group": "OH", "length_ang": 1.711, "bond_order": 0.66, "charge": -0.84, "hydrogen_bonds_accepted": 1, "angle_from_the_leaving_atom": 92}, {"atoms": "Si2–Si4", "group": "SiH(Si)(Si)", "length_ang": 2.375, "bond_order": 0.87, "charge": -0.05, "angle_from_the_leaving_atom": 97}, {"atoms": "Si2–O19", "group": "OH", "length_ang": 1.716, "bond_order": 0.66, "charge": -0.85, "hydrogen_bonds_accepted": 1, "angle_from_the_leaving_atom": 91}]}, {"point": "saddle 5", "what": "Between the two ends of its descents, Si2–Si11 breaks.", "unstable_mode_per_cm": "56i", "that_mode_mostly_changes": ["Si2–Si11"], "free_energy_at_25_C_kJ_per_mol": {"ωB97M-V": 89.3, "PBE0-D3(BJ)": 82.7, "r²SCAN-D4": 79.8, "LC-ωPBE-D3(BJ)": 100.0, "ωB97M-V in C-PCM": 91.5}, "energy_without_thermal_terms_by_ωB97M-V_kJ_per_mol": 24.4, "note": "By ωB97M-V, with the thermal terms, it lies under a neighbouring minimum, and so is no barrier from that side.", "centre": "Si2", "centre's_charge": 1.38, "centre's_neighbours": [{"atoms": "Si2–Si11", "group": "SiH(Si)(Si), which leaves", "length_ang": 2.969, "bond_order": 0.37, "charge": -0.36}, {"atoms": "Si2–O1", "group": "OH", "length_ang": 1.69, "bond_order": 0.69, "charge": -0.84, "hydrogen_bonds_accepted": 1, "angle_from_the_leaving_atom": 83}, {"atoms": "Si2–O3", "group": "OH", "length_ang": 1.722, "bond_order": 0.6, "charge": -0.85, "hydrogen_bonds_accepted": 1, "angle_from_the_leaving_atom": 172}, {"atoms": "Si2–Si4", "group": "SiH(Si)(Si)", "length_ang": 2.334, "bond_order": 0.91, "charge": -0.02, "angle_from_the_leaving_atom": 87}, {"atoms": "Si2–O20", "group": "OH", "length_ang": 1.696, "bond_order": 0.67, "charge": -0.82, "hydrogen_bonds_accepted": 2, "angle_from_the_leaving_atom": 82}]}, "intermediate 2", "saddle 3", "the products' complex"], "barrier_at_25_C_kJ_per_mol": {"ωB97M-V": 99.8, "PBE0-D3(BJ)": 89.3, "r²SCAN-D4": 83.2, "LC-ωPBE-D3(BJ)": 100.0, "ωB97M-V in C-PCM": 116.7}}, "net_reaction": {"about": "That bond's reaction with the neutral reagent, between separate molecules in the continuum with no explicit water, each at 1 mol/L but for water, which is pure. Against eight measured equilibria, ωB97M-V's net reactions are 28 kJ/mol (109%) too favourable for the four in which HF replaces a borate's OH, and 6 (47%) off on average for the rest.", "smiles": "O + O[Si]1(O)[SiH]2[SiH2][SiH]3[SiH2][SiH]([SiH2]2)[SiH2][SiH]1[SiH2]3 >> O[Si](O)(O)[SiH]1[SiH2][SiH]2[SiH2][SiH2][SiH2][SiH]([SiH2]2)[SiH2]1", "free_energy_at_25_C_kJ_per_mol": {"ωB97M-V": -79.0, "PBE0-D3(BJ)": -58.4, "r²SCAN-D4": -73.4, "LC-ωPBE-D3(BJ)": -63.9, "ωB97M-V in C-PCM": -79.3}, "energy_without_thermal_terms_by_ωB97M-V_kJ_per_mol": -101.0}, "other_saddles_or_held_points": {"about": "These are the structures' own B3LYP-D4 energies, with no thermal terms, above the reactants' complex. None is on the paths above.", "list": [{"between": ["the reactants' complex", "an adduct"], "is_a_saddle": true, "energy_kJ_per_mol": 48.0, "changing_bonds_ang": ["Si–O 2.13"]}, {"between": ["an adduct", "a side reaction's product"], "is_a_saddle": true, "energy_kJ_per_mol": 79.8, "changing_bonds_ang": ["Si–Si 2.74"]}, {"between": ["intermediate 2", "an intermediate with the bond broken and a new group on the centre"], "is_a_saddle": true, "energy_kJ_per_mol": 90.0, "changing_bonds_ang": ["O–H 1.40", "O–H 1.22", "O–H 1.07", "O–H 1.19"]}, {"between": ["intermediate 1", "an intermediate with the bond broken and a new group on the centre"], "is_a_saddle": true, "energy_kJ_per_mol": 102.4, "changing_bonds_ang": ["Si–Si 3.64"]}]}, "starts_in_the_search": 9339, "series": ["A bond on an edge of a ten-atom cage cut from silicon and capped with H, as on a (100) face, in which what changes is the centre's groups", "Si–Si bonds of a centre with OH in cages cut from silicon, in which what changes is the site", "M(OH)₂–M′ in a ten-atom cage, as on a (100) face, in which what changes is the elements", "Si(OH)₂–Si on an edge of a ten-atom cage cut from silicon and capped with H, as on a (100) face with each etchant"], "structures_ang": {"the separate cluster": ["O 3.555 0.359 -0.351", "Si 2.045 0.842 -0.855", "O 2.138 2.064 -1.981", "Si 0.986 1.760 1.022", "Si -1.147 2.486 0.368", "Si -2.376 0.683 -0.498", "Si -2.572 -0.973 1.155", "Si -0.442 -1.725 1.794", "Si 0.789 0.082 2.650", "Si 0.649 -2.627 -0.079", "Si 0.848 -0.983 -1.741", "Si -1.282 -0.225 -2.367", "H 4.084 -0.214 -0.927", "H 2.368 1.843 -2.897", "H 1.786 2.905 1.550", "H -1.023 3.558 -0.659", "H -1.868 3.056 1.539", "H -3.735 1.155 -0.897", "H -3.371 -2.116 0.630", "H -3.288 -0.421 2.339", "H -0.577 -2.775 2.846", "H 0.098 0.624 3.853", "H 2.142 -0.377 3.068", "H -0.129 -3.788 -0.594", "H 2.000 -3.118 0.308", "H 1.570 -1.532 -2.928", "H -2.090 -1.351 -2.914", "H -1.156 0.807 -3.433"], "the reactants' complex": ["O -0.044 0.650 -1.241", "Si 0.186 0.017 0.284", "O 1.467 0.777 1.014", "Si 0.544 -2.301 0.091", "Si 0.723 -3.216 2.244", "Si -1.224 -2.761 3.474", "Si -3.074 -3.676 2.353", "Si -3.263 -2.733 0.211", "Si -1.316 -3.211 -1.013", "Si -3.557 -0.413 0.430", "Si -1.721 0.519 1.554", "Si -1.510 -0.440 3.683", "O 0.933 -0.625 -3.277", "O 1.731 4.593 -0.382", "P 1.511 3.836 -1.728", "O 0.101 3.163 -1.680", "O 1.420 4.981 -2.816", "O 2.614 2.912 -2.114", "O 2.515 1.298 -4.318", "O 3.630 0.971 -0.488", "O 1.190 3.367 1.777", "H 0.314 0.148 -2.045", "H 2.330 0.796 0.498", "H 1.793 -2.565 -0.681", "H 0.920 -4.690 2.156", "H 1.907 -2.638 2.939", "H -1.110 -3.372 4.831", "H -2.912 -5.152 2.242", "H -4.316 -3.410 3.131", "H -4.446 -3.317 -0.488", "H -1.422 -2.635 -2.382", "H -1.173 -4.688 -1.149", "H -4.812 -0.148 1.185", "H -3.691 0.214 -0.915", "H -1.872 2.001 1.660", "H -2.727 -0.158 4.494", "H -0.341 0.153 4.391", "H 1.521 0.034 -3.734", "H 0.258 -0.873 -3.926", "H 1.491 4.090 0.492", "H 0.061 2.152 -1.513", "H 0.765 5.681 -2.644", "H 2.584 1.913 -3.548", "H 3.425 1.019 -4.502", "H 3.302 1.664 -1.111", "H 3.760 0.179 -1.033", "H 0.260 3.492 2.026", "H 1.276 2.402 1.565"], "saddle 1": ["O -0.297 -1.096 -1.137", "Si -1.143 -0.092 -0.045", "O -2.732 -0.525 0.242", "Si 0.137 0.850 1.697", "Si 2.161 1.766 0.931", "Si 1.793 3.492 -0.610", "Si 0.597 5.200 0.470", "Si -1.453 4.372 1.257", "Si -1.066 2.587 2.727", "Si -2.691 3.540 -0.549", "Si -1.497 1.778 -1.533", "Si 0.512 2.646 -2.380", "O -0.847 -3.862 -1.572", "O 4.057 -2.149 0.759", "P 2.649 -2.728 0.314", "O 3.101 -4.121 -0.212", "O 1.630 -2.746 1.395", "O 2.204 -1.865 -0.923", "O 1.301 -5.447 -1.409", "O -0.916 -1.910 1.252", "O -2.552 -4.084 0.620", "H -0.302 -0.793 -2.059", "H -3.402 -0.022 -0.244", "H 0.490 -0.117 2.773", "H 2.894 2.306 2.112", "H 3.017 0.707 0.329", "H 3.097 4.026 -1.103", "H 1.399 5.735 1.607", "H 0.352 6.325 -0.476", "H -2.199 5.457 1.959", "H -0.288 3.064 3.905", "H -2.370 2.072 3.236", "H -2.953 4.626 -1.536", "H -4.013 3.053 -0.060", "H -2.296 1.310 -2.712", "H 1.278 1.570 -3.072", "H 0.255 3.722 -3.379", "H -0.626 -2.920 -1.421", "H -1.483 -4.067 -0.852", "H 4.022 -1.246 1.123", "H 2.373 -4.671 -0.710", "H 1.244 -1.569 -0.939", "H 0.496 -4.857 -1.486", "H 1.563 -5.653 -2.320", "H -1.498 -2.665 1.010", "H 0.008 -2.266 1.289", "H -3.498 -3.900 0.502", "H -2.512 -4.836 1.232"], "intermediate 1": ["O -0.261 -1.103 -1.158", "Si -1.122 -0.187 0.014", "O -2.744 -0.556 0.244", "Si 0.155 0.858 1.712", "Si 2.167 1.768 0.914", "Si 1.778 3.495 -0.621", "Si 0.584 5.198 0.469", "Si -1.463 4.365 1.260", "Si -1.059 2.591 2.736", "Si -2.697 3.498 -0.532", "Si -1.497 1.720 -1.482", "Si 0.477 2.633 -2.368", "O -0.837 -3.850 -1.642", "O 4.013 -2.198 0.826", "P 2.610 -2.760 0.350", "O 3.043 -4.178 -0.118", "O 1.557 -2.720 1.400", "O 2.217 -1.927 -0.924", "O 1.291 -5.456 -1.421", "O -0.909 -1.846 1.145", "O -2.496 -3.991 0.606", "H -0.241 -0.718 -2.048", "H -3.378 0.003 -0.226", "H 0.530 -0.081 2.809", "H 2.932 2.300 2.078", "H 3.003 0.704 0.291", "H 3.074 4.035 -1.127", "H 1.388 5.733 1.604", "H 0.336 6.325 -0.474", "H -2.214 5.451 1.958", "H -0.284 3.078 3.914", "H -2.357 2.066 3.249", "H -2.973 4.570 -1.530", "H -4.016 3.019 -0.025", "H -2.300 1.270 -2.669", "H 1.256 1.575 -3.076", "H 0.193 3.707 -3.363", "H -0.604 -2.908 -1.508", "H -1.462 -4.036 -0.909", "H 3.987 -1.290 1.177", "H 2.332 -4.711 -0.660", "H 1.264 -1.606 -0.965", "H 0.496 -4.856 -1.524", "H 1.594 -5.646 -2.322", "H -1.504 -2.612 0.940", "H 0.021 -2.204 1.233", "H -3.444 -3.805 0.513", "H -2.437 -4.716 1.249"], "saddle 2": ["O -0.291 -0.832 -1.241", "Si -1.151 -0.393 0.138", "O -2.799 -0.421 0.010", "Si -0.058 0.960 1.695", "Si 1.980 1.770 0.850", "Si 1.804 3.752 -0.386", "Si 0.720 5.331 0.971", "Si -1.486 4.639 1.370", "Si -1.446 2.635 2.586", "Si -2.550 4.150 -0.659", "Si -1.467 2.256 -1.525", "Si 0.511 3.273 -2.282", "O -0.406 -4.906 -1.540", "O 3.574 -1.970 -0.104", "P 2.290 -2.885 0.043", "O 2.944 -4.288 -0.003", "O 1.473 -2.557 1.244", "O 1.444 -2.764 -1.288", "O 1.389 -6.291 0.015", "O -1.053 -1.935 0.902", "O -2.206 -3.874 0.036", "H -0.109 -0.118 -1.872", "H -3.192 0.367 -0.396", "H 0.313 0.087 2.856", "H 2.895 1.964 2.012", "H 2.596 0.704 0.003", "H 3.182 4.234 -0.706", "H 1.459 5.508 2.255", "H 0.710 6.657 0.289", "H -2.190 5.674 2.186", "H -0.968 2.889 3.977", "H -2.829 2.088 2.700", "H -2.577 5.387 -1.503", "H -3.982 3.865 -0.330", "H -2.206 2.085 -2.840", "H 1.327 2.335 -3.117", "H 0.392 4.523 -3.099", "H 0.235 -4.174 -1.667", "H -0.680 -5.188 -2.427", "H 3.400 -1.015 0.001", "H 2.310 -5.109 0.043", "H 0.780 -1.996 -1.302", "H 1.013 -6.471 0.891", "H 0.639 -5.959 -0.534", "H -1.669 -2.939 0.467", "H -0.118 -2.225 1.118", "H -2.393 -4.497 0.759", "H -1.555 -4.329 -0.595"], "intermediate 2": ["O 0.146 0.162 -2.345", "Si 0.430 -0.326 -0.792", "O 0.828 1.078 -0.039", "Si -1.361 -1.480 0.162", "Si -3.169 -0.007 0.499", "Si -3.592 0.606 2.726", "Si -3.454 -1.328 4.046", "Si -1.217 -2.029 4.107", "Si -0.646 -2.810 1.970", "Si 0.195 -0.253 4.712", "Si 0.153 1.428 3.066", "Si -2.034 2.200 3.466", "O 2.507 -1.203 -4.967", "O 2.885 4.151 -3.249", "P 2.508 2.776 -2.586", "O 1.333 2.201 -3.451", "O 1.939 3.134 -1.171", "O 3.717 1.908 -2.555", "O 3.582 -0.639 -2.741", "O 1.771 -1.309 -0.951", "O -0.131 -1.640 -4.291", "H -0.006 -0.526 -3.050", "H 0.633 1.170 0.971", "H -1.762 -2.424 -0.926", "H -4.378 -0.684 -0.055", "H -2.932 1.201 -0.342", "H -4.995 1.123 2.763", "H -4.334 -2.407 3.509", "H -3.925 -1.027 5.429", "H -1.091 -3.195 5.035", "H -1.241 -4.162 1.761", "H 0.833 -2.970 1.850", "H 1.556 -0.862 4.861", "H -0.197 0.138 6.105", "H 0.920 2.499 3.824", "H -2.421 2.531 4.876", "H -2.336 3.446 2.691", "H 1.506 2.360 -0.675", "H -0.318 -2.545 -3.991", "H 2.169 4.807 -3.322", "H 0.845 1.408 -3.050", "H 2.544 -0.445 -5.572", "H 3.149 -0.859 -3.661", "H 1.546 -1.364 -4.804", "H 2.079 -1.835 -0.194", "H 2.932 -0.936 -2.031", "H -0.819 -1.440 -4.947", "H 3.651 0.381 -2.669"], "saddle 3": ["O 1.765 -1.606 0.691", "Si 1.180 -0.375 1.636", "O 2.425 -0.097 2.668", "Si -0.842 -0.923 2.673", "Si -1.811 1.111 3.339", "Si -3.213 2.042 1.706", "Si -4.895 0.440 1.378", "Si -3.975 -1.328 0.145", "Si -2.165 -2.307 1.290", "Si -3.353 -0.457 -1.944", "Si -1.446 0.892 -1.724", "Si -2.200 2.646 -0.332", "O 3.060 1.788 -0.964", "O 0.842 -1.169 -1.833", "P 1.942 -0.935 -2.911", "O 3.157 -1.772 -2.665", "O 1.370 -1.343 -4.333", "O 2.213 0.597 -3.028", "O 0.999 0.984 0.704", "O 5.333 0.452 0.004", "O 4.154 -1.840 -0.342", "H 1.372 -1.635 -0.217", "H 2.280 0.453 3.453", "H -0.499 -1.722 3.886", "H -2.633 0.884 4.562", "H -0.711 2.044 3.715", "H -3.817 3.267 2.314", "H -5.419 -0.021 2.696", "H -6.040 1.019 0.620", "H -4.997 -2.408 -0.015", "H -1.263 -2.987 0.317", "H -2.714 -3.369 2.180", "H -3.078 -1.610 -2.855", "H -4.568 0.215 -2.499", "H -1.389 1.621 -3.045", "H -3.230 3.487 -1.016", "H -1.086 3.584 0.005", "H 3.888 1.371 -0.636", "H 2.381 1.578 -0.283", "H 0.034 -0.345 -1.688", "H 3.804 -1.827 -1.320", "H 0.547 -0.895 -4.597", "H 0.337 0.939 -0.026", "H 2.576 1.076 -2.176", "H 5.541 0.651 0.933", "H 6.166 0.575 -0.480", "H 4.666 -0.975 -0.196", "H 3.311 -1.771 0.210"], "the products' complex": ["O -1.926 0.981 2.346", "Si -0.832 0.003 1.602", "O -0.198 0.765 0.286", "Si -1.710 -2.094 1.056", "Si -3.820 -1.919 0.046", "Si -3.661 -0.989 -2.099", "Si -2.332 -2.400 -3.419", "Si -0.166 -2.497 -2.525", "Si -0.203 -3.265 -0.307", "Si 0.860 -0.391 -2.726", "Si -0.641 1.410 -2.899", "Si -2.776 1.191 -1.944", "O -0.283 3.634 0.399", "O 2.395 1.272 0.674", "P 2.607 2.365 1.676", "O 1.788 2.098 3.000", "O 4.096 2.563 2.099", "O 2.199 3.784 1.167", "O 0.346 -0.125 2.764", "O 2.747 -1.114 1.970", "O 4.968 0.293 3.012", "H -2.730 1.237 1.868", "H 0.012 2.656 -2.413", "H -1.865 -2.828 2.346", "H -4.703 -1.077 0.902", "H -4.424 -3.278 -0.035", "H -5.031 -0.909 -2.685", "H -2.267 -1.887 -4.817", "H -2.940 -3.759 -3.460", "H 0.643 -3.474 -3.314", "H 1.168 -3.169 0.270", "H -0.589 -4.704 -0.313", "H 1.639 -0.414 -3.999", "H 1.838 -0.191 -1.628", "H -0.882 1.595 -4.361", "H -2.800 1.625 -0.523", "H -3.692 2.103 -2.688", "H -0.416 2.664 0.321", "H 1.225 3.809 0.858", "H 0.787 0.904 0.297", "H 4.286 -0.347 2.702", "H 4.516 1.701 2.458", "H 1.141 -0.683 2.557", "H 1.215 1.276 2.993", "H 2.703 -0.386 1.305", "H 2.795 -1.939 1.461", "H 5.801 -0.006 2.614", "H -0.888 3.915 1.104"], "saddle 4": ["O 0.813 1.422 1.203", "Si 0.500 0.019 0.269", "O 1.143 -0.040 -1.310", "Si -1.618 1.045 -0.453", "Si -3.066 1.611 1.301", "Si -3.708 -0.344 2.421", "Si -4.851 -1.765 0.942", "Si -3.509 -2.233 -0.926", "Si -2.898 -0.222 -1.960", "Si -1.533 -3.274 -0.216", "Si -0.351 -1.935 1.308", "Si -1.751 -1.423 3.123", "O 0.971 3.814 0.328", "O 4.218 0.737 0.225", "P 4.636 0.875 -1.249", "O 5.075 -0.552 -1.788", "O 3.313 1.259 -2.073", "O 5.694 1.872 -1.534", "O 2.271 -0.597 0.741", "O 2.276 3.789 -1.783", "O 3.389 -2.435 -1.023", "H 1.598 1.371 1.775", "H 0.515 0.170 -2.017", "H -1.335 2.336 -1.168", "H -2.388 2.520 2.270", "H -4.281 2.326 0.812", "H -4.575 -0.042 3.598", "H -5.218 -3.031 1.638", "H -6.118 -1.118 0.497", "H -4.247 -3.130 -1.863", "H -2.103 -0.538 -3.184", "H -4.119 0.505 -2.413", "H -1.849 -4.576 0.438", "H -0.671 -3.571 -1.396", "H 0.749 -2.787 1.859", "H -1.016 -0.558 4.090", "H -2.095 -2.687 3.837", "H 0.858 2.848 0.669", "H 0.083 4.180 0.162", "H 3.252 0.085 0.493", "H 4.469 -1.313 -1.515", "H 2.501 0.726 -1.815", "H 1.718 3.954 -2.561", "H 2.366 -0.919 1.651", "H 2.677 2.896 -1.926", "H 1.507 3.795 -0.601", "H 3.814 -3.152 -0.528", "H 2.896 -1.912 -0.349"], "intermediate 3": ["O 1.450 1.751 0.299", "Si 0.660 0.085 0.491", "O 1.487 -0.276 -0.962", "Si -1.483 1.107 0.555", "Si -2.528 0.747 2.631", "Si -3.138 -1.496 2.935", "Si -4.634 -2.107 1.234", "Si -3.592 -1.868 -0.855", "Si -2.940 0.364 -1.132", "Si -1.615 -3.122 -0.927", "Si -0.145 -2.296 0.708", "Si -1.193 -2.788 2.753", "O -0.452 2.480 -3.494", "O 4.218 -0.294 1.472", "P 4.712 0.620 0.285", "O 4.099 0.014 -1.049", "O 4.036 2.027 0.482", "O 6.181 0.693 0.212", "O 1.601 -0.079 1.917", "O 1.575 2.917 -1.955", "O 3.669 1.949 -3.095", "H 1.132 2.391 0.955", "H 1.307 -1.146 -1.346", "H -1.396 2.593 0.393", "H -1.610 1.169 3.728", "H -3.740 1.612 2.717", "H -3.792 -1.668 4.266", "H -5.066 -3.521 1.421", "H -5.856 -1.255 1.292", "H -4.536 -2.253 -1.945", "H -2.280 0.496 -2.466", "H -4.130 1.262 -1.155", "H -1.922 -4.570 -0.740", "H -1.023 -2.979 -2.290", "H 1.038 -3.226 0.657", "H -0.288 -2.436 3.889", "H -1.528 -4.234 2.903", "H -1.055 3.242 -3.511", "H -1.003 1.735 -3.199", "H 3.241 -0.216 1.699", "H 3.096 -0.125 -1.040", "H 3.021 1.985 0.435", "H 0.764 2.725 -2.541", "H 1.398 -0.842 2.479", "H 2.411 2.548 -2.420", "H 1.468 2.428 -1.049", "H 4.391 2.595 -3.163", "H 3.993 1.264 -2.473"], "saddle 5": ["O -0.883 0.610 -1.686", "Si -0.082 -0.669 -0.926", "O 0.379 -1.432 -2.400", "Si -1.247 -2.411 0.101", "Si -3.497 -1.872 0.513", "Si -3.852 -0.653 2.482", "Si -2.864 -1.821 4.261", "Si -0.540 -1.925 3.950", "Si -0.105 -3.170 2.012", "Si 0.321 0.220 3.570", "Si -0.583 0.934 1.522", "Si -2.789 1.412 2.173", "O 2.585 -1.251 -3.653", "O 0.435 2.240 -3.289", "P 2.006 2.194 -3.250", "O 2.482 3.641 -3.553", "O 2.600 1.238 -4.229", "O 2.437 1.911 -1.760", "O 1.479 5.561 -2.165", "O 1.536 -0.331 -0.544", "O 3.885 -1.546 -1.459", "H -1.376 1.201 -1.096", "H -0.344 -1.774 -2.947", "H -1.278 -3.577 -0.843", "H -4.243 -3.163 0.566", "H -4.026 -1.115 -0.658", "H -5.322 -0.534 2.719", "H -3.437 -3.195 4.363", "H -3.165 -1.126 5.546", "H 0.087 -2.618 5.117", "H -0.501 -4.594 2.217", "H 1.358 -3.164 1.722", "H 1.808 0.083 3.491", "H 0.057 1.076 4.768", "H 0.008 2.322 1.384", "H -2.967 2.247 3.402", "H -3.535 2.124 1.090", "H 3.237 -1.378 -2.874", "H 3.124 -1.157 -0.971", "H -0.073 1.592 -2.707", "H 2.070 4.391 -2.993", "H 2.637 -0.264 -3.926", "H 1.546 5.376 -1.213", "H 1.664 -1.349 -3.201", "H 1.666 -0.056 0.377", "H 0.528 5.663 -2.331", "H 4.622 -0.931 -1.317", "H 2.153 1.044 -1.356"]}, "run_times": ["search by a learned potential (OrbMol-v2) plus a model of solvation (48 atoms): 1,555 s on 32 vCPUs (AMD EPYC).", "convergence of saddles, with the descents to their ends, by B3LYP-D4 in C-PCM water, in PySCF, 10 runs (48 atoms): 2,158 to 14,671 s each on 32 vCPUs (AMD EPYC, Intel Xeon).", "relaxation of the lowest candidates by B3LYP-D4 in C-PCM water, in PySCF, 7 runs (48 atoms): 377 to 4,202 s each on 32 vCPUs (AMD EPYC).", "vibrations by B3LYP-D4 in C-PCM water, in PySCF, 50 runs (28 to 48 atoms): 949 to 4,050 s each on 32 vCPUs (AMD EPYC, Intel Xeon).", "def2-TZVPD single points in PySCF, in four functionals in SMD water, and in ωB97M-V also in C-PCM and a vacuum, 16 runs (48 atoms): 909 to 2,449 s each on 32 vCPUs (AMD EPYC, Intel Xeon).", "search by a learned potential (OrbMol-v2) plus a model of solvation, 4 runs (20 to 31 atoms): 92 to 636 s each on 16 vCPUs (AMD EPYC, Intel Xeon).", "relaxation of the lowest candidates by B3LYP-D4 in C-PCM water, in PySCF, 2 runs (28 to 31 atoms): 405 to 1,045 s each on 16 vCPUs (AMD EPYC, Intel Xeon).", "relaxation of the lowest candidates by B3LYP-D4 in C-PCM water, in PySCF, 2 runs (20 atoms): 146 to 182 s each on 8 vCPUs (AMD EPYC).", "vibrations by B3LYP-D4 in C-PCM water, in PySCF, 2 runs (20 atoms): 343 to 352 s each on 16 vCPUs (AMD EPYC, Intel Xeon).", "def2-TZVPD single points in PySCF, in four functionals in SMD water, and in ωB97M-V also in C-PCM and a vacuum, 3 runs (3 to 20 atoms): 18 to 464 s each on 4 vCPUs (AMD EPYC, Intel Xeon).", "search by a learned potential (OrbMol-v2) plus a model of solvation (3 atoms): 10 s on 4 vCPUs (AMD EPYC).", "relaxation of the lowest candidates by B3LYP-D4 in C-PCM water, in PySCF (3 atoms): 17 s on 4 vCPUs (AMD EPYC).", "vibrations by B3LYP-D4 in C-PCM water, in PySCF (3 atoms): 7 s on 4 vCPUs (AMD EPYC).", "def2-TZVPD single points in PySCF, in four functionals in SMD water, and in ωB97M-V also in C-PCM and a vacuum, 2 runs (28 to 31 atoms): 810 to 1,056 s each on 8 vCPUs (Intel Xeon)."]}